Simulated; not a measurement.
{"subject": "a clean grain boundary", "material": "Cu (fcc)", "boundary": "Σ65 (740)[001] symmetric tilt boundary", "method": "Plane-wave PAW DFT in our DFT code, at 0 K, without vibrations or spin–orbit coupling. The cell is a periodic bicrystal of 110 atoms, with two equivalent boundaries about 12 Å apart. r²SCAN relaxed its atoms (to 0.01 eV/Å, from a shaken start in place of the program's test for saddles) and its third vector, with the other two held at r²SCAN's bulk lattice. The boundary's energy is the bicrystal's excess over the perfect crystal, on the same k-points in the plane. The work of separation is the energy to part one boundary into two faces in the same repeat, so it has no plastic work and no larger reconstruction. The faces are as the cut leaves them, and may keep part of the boundary. r²SCAN relaxed the faces on a coarser mesh, and their energy is on the bicrystal's. The values in PBEsol and RPBE are single points on r²SCAN's structures, scaled evenly to each method's own bulk volume. The bicrystal's mesh has 72 k-points, a Gaussian smearing of 0.15 eV is extrapolated to none, and the smooth cutoff's middle is 450 eV in r²SCAN, 450 eV in PBEsol and 450 eV in RPBE. The search for lower electronic states was on for these energies.", "search": "Potentials only proposed the structures. 572 trials, many with annealing, varied the grains' slide and the boundary's number of atoms, in repeats of up to 2 coincidence cells. Most ran on the learned potential NEP89, and the learned potential PET-MAD ranked the best. The first two searches, which were independent, ended on the same energy. r²SCAN relaxed 6 candidates, and this is the lowest that ended soundly, or the simplest within 0.003 J/m² plus 0.7% of it. The cut is the weakest that the potential found among 96 flat and wavy ones, with the two weakest compared in r²SCAN.", "lab_check": "This sort missed its lab check, of clean boundaries in metals. The median of three of our higher-energy boundaries stood for a polycrystal. The energies were measured hot, and ours are at 0 K. Works of separation are unchecked.", "our_tests": "These are of samples from all our crystals. Of 62 boundaries searched again, about three times as long and from other seeds, 4 fell by 3 to 5% in energy and no other by over 1%. In 30, grains 1.7 times as thick changed the energy by 1.3% on average (at most 6.5%), and the excess volume by 0.03 Å (10% of its mean). Relaxing 13 again, with no symmetry and the program's own tolerances and test for saddles, left 12 within 0.5%, while one grain of the other transformed. On six, VASP's r²SCAN was within 3% of our DFT code's in the work of separation, and in the energy within 4%, or 0.003 J/m² for a twin of 0.02.", "geometry": {"relation": "The upper grain is the lower one turned by 180° about the boundary's normal.", "disorientation_deg": 30.5, "lower_grain's_directions": {"x": "[001]", "y": "[4-70]"}, "r²SCAN_lattice_constants_A": [3.576, 3.576, 3.576], "in_series": ["symmetric tilt about [001], at 59.5° (the tilt angle, which is 0° on (100))"]}, "boundary_energy_J_m2": {"r²SCAN": 0.958, "PBEsol": 1.005, "RPBE": 0.783}, "work_of_separation_J_m2": {"r²SCAN": 2.89, "PBEsol": 3.04, "RPBE": 2.01}, "agreement": "The methods agree on the sign of the boundary's energy, and span 23% of r²SCAN's value. The methods agree on the sign of the work of separation, and span 36% of r²SCAN's value.", "r²SCAN_form": {"about": "A bond joins atoms within 3.05 Å. An atom is disturbed if its nearest shells, of twelve or more atoms, lie, as a root mean square, over a tenth of the shortest bond from their places in either grain. A hole's radius is the distance from its middle to the nearest nucleus. Counts are for one boundary.", "excess_volume_A3_per_A2": 0.29, "repeat_in_coincidence_cells": 1, "repeat's_area_A2": 51.5, "the_boundary's_plane_is": "no mirror or glide plane", "disturbed_atoms_per_nm2": 34.9, "net_bonds_missing_per_nm2": 17.5, "bonds_cut_in_separation_per_nm2": 52.4, "shortest_distances_A": {"bicrystal": {"Cu–Cu": 2.27}, "bulk": {"Cu–Cu": 2.53}}, "roomiest_hole's_radius_A": {"bicrystal": 2.02, "bulk": 1.79}}, "r²SCAN_sites": {"about": "The 12 most disturbed of the boundary's unlike sites, and then the bulk's.", "columns": ["element", "height_over_the_boundary_A", "in_each_repeat", "bonds", "shortest_bond_A", "mean_bond_A", "voronoi_volume_A3", "bader_charge_e"], "rows": [["Cu", 0.36, 1, 10, 2.28, 2.47, 11.2, -0.08], ["Cu", -0.72, 1, 10, 2.27, 2.46, 11.2, -0.08], ["Cu", -0.72, 1, 10, 2.28, 2.48, 11.7, -0.07], ["Cu", 0.43, 1, 12, 2.55, 2.63, 13.2, 0.04], ["Cu", 0.42, 1, 13, 2.6, 2.67, 13.4, 0.06], ["Cu", 1.55, 1, 10, 2.28, 2.49, 12.0, -0.05], ["Cu", -0.81, 1, 13, 2.53, 2.67, 13.1, 0.05], ["Cu", 1.53, 1, 10, 2.27, 2.46, 11.5, -0.05], ["Cu", -1.89, 1, 10, 2.28, 2.47, 11.7, -0.04], ["Cu", 0.45, 1, 11, 2.45, 2.52, 11.9, 0.0], ["Cu", 0.84, 1, 11, 2.43, 2.59, 13.0, 0.05], ["Cu", -0.84, 1, 11, 2.42, 2.52, 11.9, 0.0], ["Cu", "bulk", null, 12, 2.53, 2.53, 11.4, 0.0]]}, "r²SCAN_other_forms": [{"repeat_in_coincidence_cells": 1, "boundary_energy_J_m2": 0.98, "excess_volume_A3_per_A2": 0.28}, {"repeat_in_coincidence_cells": 2, "boundary_energy_J_m2": 1.008, "excess_volume_A3_per_A2": 0.26}], "r²SCAN_structure": {"about": "The relaxed bicrystal, in Cartesian Å. One boundary lies at z = 12.48, and the other at about 0.", "cell": [[3.576, 0.0, 0.0], [1.788, 14.414, 0.0], [0.0, 0.0, 24.965]], "atoms": ["Cu 0.89 2.27 0.36", "Cu 0.89 4.87 0.42", "Cu 2.68 8.82 0.43", "Cu 4.47 12.62 0.45", "Cu 2.68 0.69 0.84", "Cu 2.68 11.15 1.53", "Cu 4.47 7.21 1.55", "Cu 2.68 3.25 1.66", "Cu 2.68 13.64 1.85", "Cu 4.47 9.62 2.12", "Cu 2.68 5.66 2.17", "Cu 0.89 1.63 2.61", "Cu 4.47 12.08 2.90", "Cu 2.68 8.11 3.00", "Cu 0.89 4.14 3.10", "Cu 2.68 0.11 3.42", "Cu 2.68 10.49 3.82", "Cu 0.89 6.53 3.88", "Cu 2.68 2.56 4.08", "Cu 2.68 12.98 4.35", "Cu 4.47 8.96 4.60", "Cu 2.68 5.00 4.68", "Cu 0.89 1.00 5.01", "Cu 4.47 11.40 5.31", "Cu 2.68 7.42 5.44", "Cu 0.89 3.46 5.58", "Cu 4.47 13.87 5.87", "Cu 2.68 9.83 6.21", "Cu 0.89 5.88 6.30", "Cu 2.68 1.89 6.54", "Cu 2.68 12.30 6.79", "Cu 4.47 8.29 7.04", "Cu 2.68 4.34 7.12", "Cu 0.89 0.33 7.45", "Cu 4.47 10.72 7.74", "Cu 2.68 6.76 7.89", "Cu 0.89 2.78 8.03", "Cu 4.47 13.20 8.28", "Cu 2.68 9.17 8.65", "Cu 0.89 5.23 8.75", "Cu 2.68 1.19 9.01", "Cu 2.68 11.62 9.20", "Cu 4.47 7.66 9.46", "Cu 2.68 3.70 9.51", "Cu 2.68 14.08 9.94", "Cu 4.47 10.05 10.23", "Cu 2.68 6.08 10.34", "Cu 0.89 2.07 10.44", "Cu 4.47 12.55 10.59", "Cu 2.68 8.56 11.20", "Cu 0.89 4.57 11.28", "Cu 2.68 11.02 11.64", "Cu 2.68 0.42 11.67", "Cu 2.68 3.00 11.76", "Cu 0.89 7.01 11.76", "Cu 4.47 12.14 12.84", "Cu 4.47 9.54 12.90", "Cu 2.68 5.60 12.91", "Cu 0.89 1.80 12.93", "Cu 2.68 13.72 13.32", "Cu 2.68 3.27 14.01", "Cu 0.89 7.20 14.03", "Cu 2.68 11.17 14.14", "Cu 2.68 0.77 14.33", "Cu 0.89 4.80 14.60", "Cu 2.68 8.75 14.66", "Cu 4.47 12.79 15.09", "Cu 0.89 2.33 15.38", "Cu 2.68 6.31 15.48", "Cu 4.47 10.27 15.58", "Cu 2.68 14.30 15.90", "Cu 2.68 3.92 16.30", "Cu 4.47 7.88 16.36", "Cu 2.68 11.85 16.56", "Cu 2.68 1.43 16.83", "Cu 0.89 5.46 17.08", "Cu 2.68 9.41 17.17", "Cu 4.47 13.41 17.49", "Cu 0.89 3.01 17.79", "Cu 2.68 6.99 17.93", "Cu 4.47 10.96 18.06", "Cu 0.89 0.55 18.35", "Cu 2.68 4.58 18.69", "Cu 4.47 8.53 18.78", "Cu 2.68 12.52 19.02", "Cu 2.68 2.12 19.27", "Cu 0.89 6.12 19.52", "Cu 2.68 10.07 19.61", "Cu 4.47 14.08 19.93", "Cu 0.89 3.69 20.22", "Cu 2.68 7.66 20.38", "Cu 4.47 11.64 20.52", "Cu 0.89 1.21 20.76", "Cu 2.68 5.24 21.13", "Cu 4.47 9.19 21.23", "Cu 2.68 13.22 21.49", "Cu 2.68 2.80 21.68", "Cu 0.89 6.76 21.94", "Cu 2.68 10.72 21.99", "Cu 2.68 0.34 22.42", "Cu 0.89 4.37 22.71", "Cu 2.68 8.33 22.82", "Cu 4.47 12.34 22.93", "Cu 0.89 1.86 23.07", "Cu 2.68 5.85 23.68", "Cu 4.47 9.84 23.76", "Cu 2.68 3.39 24.13", "Cu 2.68 13.99 24.16", "Cu 2.68 11.42 24.24", "Cu 4.47 7.41 24.24"]}, "run_times": ["search for the boundary's low forms, on the learned potential NEP89 (in LAMMPS) and the learned potential PET-MAD, 2 runs: 450 to 474 s each on 16 vCPUs (AMD EPYC).", "r²SCAN relaxation of the bulk, in our DFT code (1 atoms): 13 s on 16 vCPUs (AMD EPYC).", "r²SCAN relaxation of one form of the boundary, with single points of it and of the perfect crystal, in our DFT code, 3 runs (110 to 114 atoms): 375 to 422 s each on 16 vCPUs (AMD EPYC).", "r²SCAN relaxation of one form of the boundary, with single points of it and of the perfect crystal, in our DFT code, 3 runs (218 to 220 atoms): 405 to 644 s each on 32 vCPUs (AMD EPYC, Intel Xeon).", "r²SCAN single points of the bicrystal and the perfect crystal, in our DFT code, 3 runs (110 to 218 atoms): 1,275 to 1,501 s each on 32 vCPUs (AMD EPYC).", "search for the weakest cut, on the learned potential PET-MAD (110 atoms): 153 s on 16 vCPUs (AMD EPYC).", "r²SCAN relaxation and single point of the cleaved cell, in our DFT code, 2 runs (110 atoms): 1,023 to 1,204 s each on 32 vCPUs (AMD EPYC).", "PBEsol relaxation of the bulk, in our DFT code (1 atoms): 12 s on 16 vCPUs (AMD EPYC).", "PBEsol single points of the bicrystal and the perfect crystal, in our DFT code (110 atoms): 1,151 s on 16 vCPUs (AMD EPYC).", "PBEsol single point of the cleaved cell, in our DFT code (110 atoms): 632 s on 32 vCPUs (AMD EPYC).", "RPBE relaxation of the bulk, in our DFT code (1 atoms): 13 s on 16 vCPUs (AMD EPYC).", "RPBE single points of the bicrystal and the perfect crystal, in our DFT code (110 atoms): 1,031 s on 16 vCPUs (AMD EPYC).", "RPBE single point of the cleaved cell, in our DFT code (110 atoms): 673 s on 32 vCPUs (AMD EPYC)."]}